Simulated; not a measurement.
{"formula": "VFe6Ge", "space_group": "P4/mmm", "property": "Bader charges", "method": {"name": "r²SCAN, with Bader's analysis of the density", "program": "our DFT code", "known_error": "In our tests on over 100 crystals, our DFT code's and VASP's mean charges of an element differed by 0.01 e in the median, and by about 0.3 e at most, in perchlorates, where our DFT code's match a calculation with all the electrons."}, "notes": ["Sites are numbered by element in the order of the structure's list, and are given only where an element's atoms differ by 0.05 e or more.", "A Bader charge is not an oxidation state: in a salt it's usually smaller, and in an alloy it also counts how the atoms share the space.", "Our own script averages the atoms' charges, and gives any maximum of the density on a bond between two like atoms of a non-metal or metalloid to those atoms.", "Electrons between the atoms, as in an electride, count as an atom's unless the density has a maximum there.", "The remaining notes are on the crystal's structure and ground state.", "r²SCAN puts the magnetic metals Cr, Fe and Co too low in energy beside many of their compounds, so one that has been made can seem unstable, most of all where that element is among its competing phases.", "r²SCAN can give a metal moments that are too large, or that the real one lacks, and can choose the wrong order."], "values": {"mean_charges_e": {"V": 0.92, "Fe": -0.08, "Ge": -0.41}, "charges_of_unlike_sites_e": {"Fe1": 0.05, "Fe2": -0.07, "Fe3": -0.12}, "mean_basin_volumes_Å3": {"V": 10.0, "Fe": 11.9, "Ge": 14.7}}, "structure": {"cell": {"a": 4.087, "c": 5.755}, "sites": [["V", "1a", 0, 0, 0], ["Fe", "1b", 0, 0, 0.5], ["Fe", "1c", 0.5, 0.5, 0], ["Fe", "4i", 0, 0.5, 0.2465], ["Ge", "1d", 0.5, 0.5, 0.5]], "relaxed_in": "r²SCAN", "starting_structure": "a calculated one from the Open Quantum Materials Database"}, "ground_state": {"method": "r²SCAN", "program": "our DFT code", "energy_above_hull_meV_per_atom": 48, "magnetic_order": "ferrimagnetic"}, "run_times": {"this_property": ["Our DFT code, r²SCAN single point with Bader charges (8 atoms, 864 k-points, spin-polarised): 87 s on 4 vCPUs (AMD EPYC)."]}}